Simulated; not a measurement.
{"formula": "Ge(SeO3)2", "space_group": "Pa-3", "property": "point defect", "of": {"defect": "Cl on O's site"}, "method": {"name": "r²SCAN supercell at one k-point, searched from several starting structures in PBEsol, corrected for its size, and set against HSE06's band edges", "program": "VASP 6.6.1, with our DFT code for the band edges and the permittivity, and pydefect 0.10.1 for the correction"}, "notes": ["Charges from +1 to −1 were calculated, in a supercell of 72 atoms whose images lie 11.0 Å apart. There, at one mean-value k-point, away from Γ, VASP relaxed eleven defect structures with PBEsol, and then, with r²SCAN, the best at each charge that the defect held. A relaxation stops, often at its first step in the second functional, once it is predicted to gain under 4 meV more in the first or 8 meV in the second, and that gain is counted. One that runs out of steps may have up to 50 meV left. The size correction (after Kumagai and Oba) uses a static permittivity of 7.7.", "The remaining notes are on the crystal's structure and ground state.", "The gap in r²SCAN is typically 20 to 30% too narrow, by our tests."], "caution": "Some of these results are doubtful; see the notes after them.", "values": {"host_band_gap_eV": 5.09, "stable_charges": [1, 0, -1], "transition_levels": [{"charges": "+1/0", "above_valence_band_eV": 2.86, "below_conduction_band_eV": 2.23}, {"charges": "0/-1", "above_valence_band_eV": 4.08, "below_conduction_band_eV": 1.01}], "formation_energy_with_fermi_level_at_valence_band_top_eV": {"+1": -0.1, "0": 2.75, "-1": 6.83}, "formation_energy_with_fermi_level_in_mid_gap_eV": 2.44, "growth_for_these_energies": {"favours_the_defect": "most", "chemical_potentials_from_elements_at_0_K_eV": {"Cl": -1.2, "O": -1.15}, "in_equilibrium_with": ["Cl₂ gas at 1000 K and 1 bar", "elemental Se", "solid GeO₂ from the Materials Project"]}, "unpaired_electrons": {"+1": 0, "0": 1, "-1": 0}, "capture_of_a_carrier": {"charge_before": 0, "captures": "hole", "zero_phonon_line_eV": 2.86, "relaxation_energy_eV": 1.21, "mean_phonon_energy_meV": 48, "huang_rhys_factor": 25.1, "classical_barrier_to_nonradiative_capture_eV": 0.56, "emission_peak_if_radiative_eV": 1.65, "emission_width_at_300_K_eV": 0.67}}, "structure": {"cell": {"a": 7.799}, "sites": [["Ge", "4a", 0, 0, 0], ["Se", "8c", 0.3297, 0.3297, 0.3297], ["O", "24d", 0.0279, 0.7384, 0.4699]], "relaxed_in": "r²SCAN", "starting_structure": "a calculated one from the Materials Project"}, "ground_state": {"method": "r²SCAN", "program": "our DFT code", "energy_above_hull_meV_per_atom": 5, "magnetic_order": "none"}, "notes_on_the_results": {"notes": ["Aligned by the mean electrostatic potential, HSE06's valence-band top lies 0.74 eV below r²SCAN's, and its conduction-band bottom 0.44 eV above r²SCAN's, whose gap is 3.91 eV with the supercell's settings. Unless it is said below, a deep level stays put while those edges move, so its depth changes by that edge's shift.", "At a charge of +1, it has 1 Se at 2.25 Å and 1 Ge at 2.47 Å, where O had 1 Se at 1.71 Å and 1 Ge at 1.89 Å, and lies 0.6 Å off the site, and one O atom has moved 0.7 Å away from the defect's site. At a charge of 0, with one unpaired electron and 62% of the atoms' spin on one Se, it has 1 Ge at 2.23 Å and 1 Se at 2.70 Å, where O had 1 Se at 1.71 Å and 1 Ge at 1.89 Å, and lies 0.6 Å off the site. At a charge of −1, it has 1 Ge at 2.21 Å, where O had 1 Se at 1.71 Å and 1 Ge at 1.89 Å (of which 1 Se is now 2.87 Å away), and lies 0.8 Å off the site.", "At a charge of 0 the defect can capture a hole from the valence-band top, which frees 2.86 eV. The atoms then move, by 5.4 amu^½ Å in mass-weighted distance, and give 1.21 eV to phonons, so the emission peaks at 1.65 eV. Of that relaxation, 0.27 eV is the correction for the cell's size, mostly for the ions' polarisation beyond it. The motion and its forces are only those within the cell. By the forces that set off that motion, the phonons' mean energy is 48 meV, and so the Huang–Rhys factor is 25. That makes the band 0.57 eV wide at half its height in the cold, and 0.67 eV at 300 K. The two states' parabolas cross 0.56 eV up, which is the classical barrier to capture without light. Any error in HSE06's gap passes into these energies. Stiff modes rule the phonons' mean energy, so the Huang–Rhys factor is a lower bound. The hole is taken from its band's edge, though by this method it first traps itself in this crystal, by 0.43 eV, which would lower the zero-phonon line by as much. In our tests in GaN, this method's emission peaks were 0.15 to 0.9 eV too low.", "Cl₂ and O₂ are taken as no richer than at 1000 K and 1 bar, and all else is at 0 K. With the Fermi level less than 0.10 eV above the valence-band top its energy is below zero, so it would form until it had pushed the Fermi level back.", "Only the nearest neighbours are listed, so longer bonds may be left out. HSE06 often makes so wide a gap too narrow, by a few tenths of an eV or, in the widest, by over 2 eV, so levels may lie further from one edge or both than is given, and one just inside the true gap may be missed. The edges' error also passes into the formation energies of charged states, and of those with a shallow or localised carrier.", "The remaining notes are on the crystal's structure and ground state.", "The crystal lies 5 meV per atom above another structure of this formula, one from the Materials Project in space group P2_1/c."], "on_the_method": {"known_error": "Twenty donors' levels were 0.15 eV from measured ones on average, but the seven deeper than 0.1 eV were 0.4 off and the worst 1.4; formation energies were 0.5 eV off for Schottky and Frenkel pairs, nearly all in halides, and a like calculation of neutral oxygen vacancies was 0.8 eV off."}}, "run_times": {"this_property": ["Our DFT code, r²SCAN single point (36 atoms, 3×3×3 k-mesh): 11 s on 4 vCPUs (AMD EPYC).", "Our DFT code, HSE06 single point with band energies (36 atoms, 3×3×3 k-mesh, bands at 1 k-point): 56 s on 16 vCPUs (AMD EPYC).", "Our DFT code, r²SCAN single point with band energies (36 atoms, 54 k-points, bands at 4 k-points): 21 s on 4 vCPUs (AMD EPYC).", "Our DFT code, r²SCAN DFPT Γ-point phonons, permittivity and Born charges with their ground state (36 atoms, 3×3×3 k-mesh, further k-points of its own for the field's response): 76 s on 16 vCPUs (AMD EPYC).", "pydefect, finite-size charge corrections, 12 runs: 2 to 3 s each on 4 vCPUs (AMD EPYC), summing to 30 s.", "Its runs, timed or not, include those on the perfect crystal, and any on an element, but not those behind its hull of competing phases."]}}